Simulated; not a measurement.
{"formula": "Sr2CaSe3", "space_group": "P-3m1", "property": "band gap under pressure", "method": {"name": "r²SCAN+rVV10, from cells of slightly less and more volume with the shape and atoms relaxed, at 0 K", "program": "dft", "known_error": "In our tests of r²SCAN on nine mostly stiff crystals without moments, the gap's dE/d ln V was on average 1.0 eV from the measured one and its dE/dP 7 meV per GPa, though a soft crystal's error per GPa can be many times that."}, "notes": ["The remaining notes are on the crystal's structure and ground state.", "The gap in r²SCAN+rVV10 is typically 20 to 30% too narrow, by our tests."], "structure": {"cell": {"a": 4.334, "c": 10.627}, "sites": [["Sr", "2d", "1/3", "2/3", 0.328], ["Ca", "1a", 0, 0, 0], ["Se", "1b", 0, 0, 0.5], ["Se", "2d", "1/3", "2/3", 0.8446]], "relaxed_in": "r²SCAN+rVV10", "starting_structure": "a calculated one from the Open Quantum Materials Database"}, "values": {"gap_slope_with_pressure_meV_per_GPa": -45.2, "gap_slope_with_log_volume_eV": 2.21, "least_direct_gap_slope_with_log_volume_eV": 1.7, "hydrostatic_bulk_modulus_GPa": 48.9}, "ground_state": {"method": "r²SCAN+rVV10", "program": "dft", "energy_above_hull_meV_per_atom": 9, "band_gap_eV": 2.52, "magnetic_order": "none"}, "notes_on_the_results": {"notes": ["With 2% less and more volume (steps of 0.02 in ln V), and the shape and atoms relaxed, the pressure changes by +1.02 and −0.94 GPa, which is a bulk modulus of 48.9 GPa. Each 1% of volume changes a by 0.34% and c by 0.32%.", "The r²SCAN+rVV10 gap changes by −45 meV when squeezed and by +43 meV when stretched, so dE/d ln V is 2.21 eV and dE/dP is −45.2 meV per GPa.", "The least direct gap changes by −35 meV when squeezed and by +33 meV when stretched, so its dE/d ln V is 1.70 eV and its dE/dP is −34.7 meV per GPa."]}, "run_times": {"this_property": ["r²SCAN+rVV10 relaxation in a fixed cell, 5 runs (6 atoms, 243 k-points): from 5 s (1 step) to 7 s (2 steps) on 16 vCPUs (AMD EPYC), summing to 31 s.", "r²SCAN+rVV10 single point with band energies, 3 runs (6 atoms, 81 k-points, bands at 34 k-points): 8 to 9 s each on 4 vCPUs (AMD EPYC), summing to 25 s.", "Together these used 9.9 vCPU-minutes."]}}